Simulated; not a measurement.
{"formula": "Ag2W2O7", "space_group": "P-1", "property": "point defect", "of": {"defect": "interstitial H"}, "method": {"name": "HSE06 supercell at one k-point, with the atoms held where r²SCAN left them after a search in PBEsol, and corrected for its size", "program": "VASP 6.6.1, with our DFT code for the band gap and the permittivities, and pydefect 0.10.1 for the correction", "known_error": "Hydrogen's levels were 0.09 eV from measured ones on average in eight semiconductors."}, "notes": ["Charges from +1 to −1 were calculated, in a supercell of 88 atoms whose images lie 10.1 Å apart. There, at one mean-value k-point, away from Γ, VASP relaxed twelve defect structures with PBEsol, and then, with r²SCAN, the best at each charge that the defect held. A relaxation stops, often at its first step in the second functional, once it is predicted to gain under 4 meV more in the first or 8 meV in the second, and that gain is counted. One that runs out of steps may have up to 50 meV left. The size correction (after Kumagai and Oba) uses a static permittivity of 10 to 21 by axis.", "Only its likeliest places were calculated, so a lower one may have been missed. Only the nearest neighbours are listed, so longer bonds may be left out.", "In such a compound of W, HSE06's gap may be too wide as well as too narrow, and the levels' depths err with it.", "The remaining notes are on the crystal's structure and ground state.", "r²SCAN puts Cu's and Ag's filled d levels too high, so such a compound's gap is typically 0.8 to 1.5 eV too narrow, and can close."], "caution": "The crystal's structure or ground state is in some doubt; see the notes after the results.", "values": {"host_band_gap_eV": 2.86, "stable_charges": [1, -1], "further_charges_may_be_stable": true, "transition_levels": [{"charges": "+1/-1", "above_valence_band_eV": 2.32, "below_conduction_band_eV": 0.54}]}, "structure": {"cell": {"a": 6.014, "b": 7.084, "c": 7.605, "alpha": 72.55, "beta": 85.53, "gamma": 76.52}, "sites": [["Ag", "2i", 0.2212, 0.2132, 0.2452], ["Ag", "2i", 0.2237, 0.835, 0.539], ["W", "2i", 0.2321, 0.2465, 0.7239], ["W", "2i", 0.2254, 0.7906, 0.046], ["O", "2i", 0.0733, 0.7865, 0.2954], ["O", "2i", 0.1075, 0.1426, 1.0018], ["O", "2i", 0.1654, 0.5052, 0.6983], ["O", "2i", 0.2771, 0.5361, 0.0686], ["O", "2i", 0.2987, 0.9016, 0.8046], ["O", "2i", 0.3424, 0.2271, 0.5051], ["O", "2i", 0.482, 0.816, 0.1536]], "relaxed_in": "r²SCAN", "starting_structure": "a measured one from the Crystallography Open Database"}, "ground_state": {"method": "r²SCAN", "program": "our DFT code", "energy_above_hull_meV_per_atom": 0, "magnetic_order": "none"}, "notes_on_the_results": {"notes": ["VASP then ran HSE06 on four of the defect's structures and on the perfect cell, with the atoms held. Those are the states that were stable in r²SCAN or might become so, and the hybrid hasn't tested any other charge. The valence-band top is the perfect cell's highest level, moved by r²SCAN's step from its k-point to the true top, and the gap of 2.9 eV is HSE06's by our DFT code. These values leave out spin–orbit coupling, which narrows the ground state's gap by 0.03 eV.", "As the Fermi level rises through the gap, the defect's charge goes from +1 to −1. (+1/−1) lies 2.32 eV above the valence-band top and 0.54 eV below the conduction-band bottom. It takes more than one electron at once, but there the charge 0 lies 0.09 eV higher, so near that a negative U isn't shown.", "Counting from the valence-band top, the study from r²SCAN's energies, in the same gap, has (+1/−1) at 2.18 eV.", "At a charge of +1, it has 1 O at 0.98 Å. At a charge of −1, it has 3 Ag at 1.75 to 1.81 Å.", "The remaining notes are on the crystal's structure and ground state.", "The crystal's relaxation moved far from the starting structure."]}, "run_times": {"this_property": ["Our DFT code, r²SCAN single point (22 atoms, 36 k-points): 13 s on 4 vCPUs (Intel Xeon 6975P-C).", "Our DFT code, HSE06 single point with band energies (22 atoms, 36 k-points, bands at 1 k-point): 2.8 min on 16 vCPUs (AMD EPYC).", "Our DFT code, r²SCAN single point with band energies (22 atoms, 72 k-points, bands at 4 k-points): 19 s on 4 vCPUs (AMD EPYC 9R45).", "Our DFT code, r²SCAN DFPT Γ-point phonons, permittivity and Born charges with their ground state (22 atoms, 60 k-points, further k-points of its own for the field's response): 10 s on one H100 GPU.", "pydefect, finite-size charge corrections, 22 runs: 2 to 9 s each on 4 vCPUs, summing to 85 s.", "Its runs, timed or not, include those on the perfect crystal, and the semilocal search for the defect's structures."]}}